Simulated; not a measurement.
{"material": "amorphous SiO₂/largely crystalline HfO₂ with an oxide layer of 50% Ce and 50% Dy", "family": "dipole layers between amorphous silica and largely crystalline hafnia", "design": {"dopant": "Ce", "codopant": "Dy", "share": 50}, "added_cations_1e14_per_cm2": {"Ce": 3.63, "Dy": 3.63}, "method": "Learned potentials made this structure. NEP89 quenched the two films, and PET-MAD relaxed them, and then, with every mass set to 25 u, melted the middle of the stack at 5000 K, held it at 3200 K for 4.5 ps, cooled it to 1400 K in 9 ps and then to 100 K, and relaxed it. r²SCAN in our DFT code at 500 eV (PAW, Γ point, dipole correction) then relaxed it for up to 12 steps, towards 0.12 eV/Å. Atoms tagged 0 stayed where the potentials put them, and those tagged 2 moved as one body. The undoped stacks' and crystalline oxides' values were calculated beforehand in our DFT code, with the same PAW files. A threshold shift is the vacuum step of a blank, which is the same stack with a layer of HfO₂, less this stack's. The learned potential is poor for open 4f shells, so it melted Y in place of Dy, and only the DFT relaxation tells the two apart. There Dy is trivalent, with its 4f electrons held in the core, so their levels are left out of the gap.", "check_against_measurements": "This method missed its check: for six elements, differences between mean shifts were 0.32 V off, where 0.25 was allowed and predicting no change gives 0.44. That supports a large change's direction, and not its size. The other quantities are unchecked. No measured shift was compared for Ce. Measured with Dy alone, in other stacks: about −0.25 V from a 1 nm cap, of which an unknown share reached the interface (Van Elshocht et al., Journal of Vacuum Science and Technology B 27, 209, 2009).", "limits": "There is no silicon channel, gate metal or fixed charge, and the layer was put at the interface by hand. The potentials have no explicit long-range electrostatics. PET-MAD's energies favour large dipoles more than r²SCAN's do, so it probably exaggerates differences between layers. The slab's free faces can set its gap. The melt's height is fixed by an assumed volume for each oxide, which the added thickness mostly repeats.", "note": "This is one small glass. Its step scatters from glass to glass by 0.6 to 1.2 V, depending on the layer, so only the mean of many is a prediction. A state's shares are as our DFT code divides it among the atoms, and another division would give other shares.", "caution": "Some of these results are doubtful; see the notes after them.", "zero_of_the_shifts": "The blank only adds HfO₂ to HfO₂, which should shift nothing, yet its vacuum step lies 0.26 ± 0.05 V from that of the stack with no layer, for an unknown cause. So the zero of these shifts is unsure by about that much, and those from the blank were mostly more negative than the measured ones.", "threshold_shift_of_all_cells_V": {"mean": -0.493, "standard_error": 0.064, "cells": 121, "mean_from_the_stack_with_no_layer": -0.224}, "r2SCAN": {"vacuum_step_hafnia_less_silica_eV": -1.304, "slab_gap_eV": 1.781, "highest_filled_state_shares": {"O": 0.95, "Si": 0.0, "Hf": 0.05, "Ce": 0.0, "Dy": 0.0}, "lowest_empty_state_shares": {"O": 0.04, "Si": 0.0, "Hf": 0.0, "Ce": 0.96, "Dy": 0.0}, "threshold_shift_V": -0.62, "largest_force_left_eV_per_angstrom": 0.039, "dopants": {"Ce": {"effective_coordination_number": 4.06, "oxygen_bond_angstrom": 2.141, "share_of_its_oxygens_on_Si": 0.32, "share_of_its_oxygens_on_Hf": 0.53}, "Dy": {"effective_coordination_number": 5.22, "oxygen_bond_angstrom": 2.275, "share_of_its_oxygens_on_Si": 0.72, "share_of_its_oxygens_on_Hf": 0.28}}, "Si_O_Si_bridges": 39, "oxygens_on_one_Si": 17, "O_O_bonds": 0}, "structure_from_the_learned_potentials": {"cell_angstrom": [10.5, 10.5, 29.0], "elements": "O O O O O Si O Si O O O O Si O Si O Si O Si O O O O Si O Si Si Si O Si O O O Si O Si Si O Si Si O O Si O O Si O Si O O O O O O O Si Si O O O O Si O O O O O O Si O O Si O O O O Hf O Hf Hf Hf Hf O O O O O O O Hf O O O O O O Hf O Hf Hf O O O O O O Hf O O O O Hf O Hf O O O Hf O Hf O O O O Hf O O O O O Hf Hf Hf O O Hf Hf O O Hf O Hf Hf Hf Ce O Dy O O O O Dy Ce O O O Dy O O O O Ce Dy O O Ce", "tags": "1110100010101001100111111110100100011111110100100011001110100000010000101121112222212122212111212212111121221121212122222211221222121111121121121111111111111111111111", "positions_angstrom": [[4.449, 1.691, 10.33], [2.369, 7.863, 9.871], [5.882, 4.86, 11.361], [7.817, 4.798, 7.899], [0.667, 2.917, 9.702], [1.522, 1.25, 6.148], [5.402, 3.393, 7.642], [4.64, 0.647, 6.279], [6.855, 9.765, 12.904], [2.52, 8.545, 5.328], [4.04, 4.59, 9.657], [1.077, 5.396, 6.629], [4.489, 0.359, 9.407], [9.558, 6.74, 7.86], [8.636, 4.002, 6.743], [9.423, 1.008, 9.219], [2.212, 6.82, 11.086], [3.071, 0.876, 6.034], [10.462, 2.067, 8.501], [6.896, 6.954, 12.569], [1.632, 5.47, 10.387], [7.636, 6.41, 10.008], [5.041, 2.907, 16.993], [9.546, 4.507, 12.99], [0.248, 4.081, 12.008], [1.244, 0.829, 15.161], [4.307, 6.582, 15.485], [1.106, 8.886, 6.045], [8.244, 4.708, 12.083], [4.436, 5.568, 5.647], [0.708, 10.421, 5.585], [7.431, 1.61, 11.012], [4.964, 9.688, 5.646], [10.241, 6.297, 6.441], [1.336, 2.779, 5.542], [8.457, 9.767, 12.927], [4.286, 4.896, 11.205], [8.995, 9.876, 11.314], [8.998, 1.796, 14.626], [8.583, 0.703, 10.537], [3.477, 3.934, 12.157], [9.683, 4.991, 9.718], [2.011, 4.146, 6.175], [1.391, 9.714, 14.931], [1.316, 8.785, 7.672], [4.153, 4.334, 8.127], [7.442, 0.327, 18.193], [5.995, 3.208, 6.118], [0.04, 7.7, 5.663], [4.352, 5.691, 7.268], [8.977, 0.733, 13.432], [9.126, 8.582, 13.784], [7.597, 3.036, 6.012], [9.241, 5.176, 5.773], [2.997, 10.238, 9.16], [0.468, 4.358, 10.427], [7.194, 5.787, 11.493], [9.753, 3.099, 7.484], [3.82, 6.488, 11.462], [5.626, 4.54, 5.253], [3.855, 8.33, 7.567], [4.02, 8.399, 5.937], [4.667, 7.1, 5.201], [5.421, 1.825, 5.514], [1.115, 1.322, 7.693], [1.488, 7.346, 12.4], [2.792, 3.655, 7.528], [5.012, 0.698, 7.863], [2.661, 8.774, 8.589], [3.067, 4.83, 5.133], [10.188, 1.304, 15.669], [8.626, 5.834, 8.829], [5.626, 3.132, 19.723], [5.82, 5.67, 20.197], [2.271, 2.114, 23.866], [4.003, 8.407, 18.041], [4.05, 9.61, 19.746], [5.748, 8.382, 19.918], [7.521, 8.511, 23.439], [2.269, 5.925, 22.344], [0.52, 8.512, 23.441], [0.521, 3.261, 23.441], [7.521, 7.038, 22.051], [9.281, 8.384, 19.981], [0.52, 9.763, 21.857], [2.462, 3.184, 19.541], [0.521, 1.79, 22.051], [5.772, 7.366, 23.865], [0.521, 4.513, 21.858], [5.862, 6.973, 18.426], [9.268, 9.805, 23.812], [5.692, 6.989, 16.327], [2.231, 5.691, 20.138], [0.585, 8.075, 18.191], [9.27, 2.114, 23.865], [4.458, 7.698, 14.273], [4.021, 8.511, 23.442], [7.52, 1.789, 22.051], [5.826, 1.61, 18.306], [5.77, 5.925, 22.343], [4.485, 5.019, 15.069], [2.36, 8.38, 19.948], [7.649, 2.031, 15.438], [5.435, 0.085, 16.269], [2.27, 7.365, 23.867], [9.346, 5.685, 20.137], [5.769, 0.676, 22.34], [9.27, 7.364, 23.866], [7.546, 5.658, 18.256], [0.515, 5.573, 18.09], [4.018, 4.511, 21.86], [0.553, 9.439, 19.776], [7.52, 9.762, 21.855], [2.374, 7.043, 18.361], [4.018, 9.761, 21.858], [5.146, 2.608, 13.972], [2.268, 9.806, 23.815], [2.27, 0.676, 22.342], [0.521, 7.039, 22.052], [9.27, 0.676, 22.34], [5.77, 2.115, 23.866], [5.77, 4.557, 23.817], [0.514, 2.958, 17.944], [7.574, 8.15, 18.141], [7.52, 3.261, 23.441], [4.02, 1.789, 22.052], [4.08, 5.744, 18.273], [4.02, 7.038, 22.055], [7.518, 4.512, 21.858], [2.267, 4.556, 23.818], [7.522, 4.265, 19.696], [9.271, 5.925, 22.342], [7.51, 9.508, 19.742], [1.67, 1.787, 13.967], [9.245, 0.381, 20.189], [2.12, 1.532, 18.377], [4.063, 4.434, 19.779], [9.27, 4.554, 23.814], [2.207, 0.424, 20.196], [0.549, 4.297, 19.665], [5.771, 9.807, 23.814], [9.282, 7.004, 18.458], [6.132, 3.466, 15.472], [4.02, 3.26, 23.442], [5.373, 1.236, 12.219], [5.798, 0.409, 20.187], [5.146, 8.434, 12.284], [3.968, 0.666, 18.39], [9.756, 5.826, 13.893], [5.283, 9.83, 10.429], [2.85, 7.058, 16.15], [0.627, 7.69, 14.349], [9.23, 1.603, 18.282], [1.357, 4.702, 15.241], [9.468, 3.261, 14.054], [9.313, 3.184, 19.911], [7.676, 6.906, 14.879], [9.473, 6.835, 16.268], [0.549, 0.274, 18.253], [4.287, 10.284, 13.244], [7.526, 2.932, 18.096], [10.125, 4.674, 16.105], [2.972, 3.493, 14.153], [7.558, 4.868, 15.348], [2.347, 1.125, 16.357], [3.919, 9.669, 15.724]]}, "structure_after_r2SCAN": {"cell_angstrom": [10.5, 10.5, 29.0], "elements": "O O O O O Si O Si O O O O Si O Si O Si O Si O O O O Si O Si Si Si O Si O O O Si O Si Si O Si Si O O Si O O Si O Si O O O O O O O Si Si O O O O Si O O O O O O Si O O Si O O O O Hf O Hf Hf Hf Hf O O O O O O O Hf O O O O O O Hf O Hf Hf O O O O O O Hf O O O O Hf O Hf O O O Hf O Hf O O O O Hf O O O O O Hf Hf Hf O O Hf Hf O O Hf O Hf Hf Hf Ce O Dy O O O O Dy Ce O O O Dy O O O O Ce Dy O O Ce", "tags": "1110100010101001100111111110100100011111110100100011001110100000010000101121112222212122212111212212111121221121212122222211221222121111121121121111111111111111111111", "positions_angstrom": [[4.434, 1.695, 10.316], [2.414, 7.909, 9.894], [5.908, 4.81, 11.415], [7.817, 4.798, 7.899], [0.684, 2.92, 9.677], [1.522, 1.25, 6.148], [5.402, 3.393, 7.642], [4.64, 0.647, 6.279], [6.928, 9.716, 12.853], [2.52, 8.545, 5.328], [4.114, 4.553, 9.659], [1.077, 5.396, 6.629], [4.474, 0.37, 9.382], [9.558, 6.74, 7.86], [8.636, 4.002, 6.743], [9.442, 0.974, 9.153], [2.269, 6.792, 11.034], [3.071, 0.876, 6.034], [10.462, 2.067, 8.501], [6.969, 6.937, 12.515], [1.706, 5.494, 10.222], [7.615, 6.399, 9.984], [5.176, 3.025, 16.78], [9.632, 4.563, 12.852], [0.373, 4.183, 11.923], [1.347, 0.877, 14.862], [4.415, 6.642, 15.242], [1.106, 8.886, 6.045], [8.299, 4.659, 11.972], [4.436, 5.568, 5.647], [0.708, 10.421, 5.585], [7.444, 1.57, 10.891], [4.964, 9.688, 5.646], [10.241, 6.297, 6.441], [1.336, 2.779, 5.542], [8.53, 9.76, 12.809], [4.317, 4.886, 11.203], [8.971, 9.792, 11.172], [9.08, 1.833, 14.393], [8.576, 0.638, 10.429], [3.444, 3.971, 12.132], [9.713, 5.01, 9.69], [2.011, 4.146, 6.175], [1.547, 9.764, 14.791], [1.316, 8.785, 7.672], [4.153, 4.334, 8.127], [7.714, 0.408, 17.843], [5.995, 3.208, 6.118], [0.04, 7.7, 5.663], [4.352, 5.691, 7.268], [9.038, 0.772, 13.193], [9.264, 8.638, 13.687], [7.597, 3.036, 6.012], [9.241, 5.176, 5.773], [2.989, 10.252, 9.139], [0.536, 4.392, 10.336], [7.222, 5.744, 11.459], [9.753, 3.099, 7.484], [3.886, 6.486, 11.383], [5.626, 4.54, 5.253], [3.855, 8.33, 7.567], [4.02, 8.399, 5.937], [4.667, 7.1, 5.201], [5.421, 1.825, 5.514], [1.115, 1.322, 7.693], [1.544, 7.261, 12.359], [2.792, 3.655, 7.528], [5.012, 0.698, 7.863], [2.661, 8.774, 8.589], [3.067, 4.83, 5.133], [10.282, 1.322, 15.421], [8.626, 5.834, 8.829], [5.926, 3.219, 19.403], [6.092, 5.776, 19.83], [2.554, 2.233, 23.501], [4.272, 8.454, 17.731], [4.3, 9.704, 19.388], [6.013, 8.495, 19.591], [7.803, 8.631, 23.074], [2.552, 6.044, 21.979], [0.803, 8.632, 23.077], [0.804, 3.38, 23.076], [7.804, 7.158, 21.686], [9.544, 8.51, 19.642], [0.802, 9.882, 21.492], [2.741, 3.285, 19.19], [0.804, 1.909, 21.687], [6.054, 7.486, 23.5], [0.804, 4.632, 21.494], [6.097, 7.078, 18.111], [9.551, 9.925, 23.448], [5.844, 7.072, 16.011], [2.505, 5.783, 19.784], [0.848, 8.17, 17.866], [9.552, 2.233, 23.5], [4.476, 7.765, 14.05], [4.304, 8.63, 23.078], [7.802, 1.908, 21.686], [6.098, 1.679, 17.98], [6.052, 6.044, 21.978], [4.592, 5.075, 14.842], [2.618, 8.492, 19.627], [7.696, 2.106, 15.126], [5.73, 0.155, 15.912], [2.553, 7.484, 23.503], [9.612, 5.794, 19.815], [6.052, 0.795, 21.976], [9.553, 7.484, 23.502], [7.842, 5.743, 17.906], [0.719, 5.658, 17.78], [4.301, 4.63, 21.495], [0.832, 9.559, 19.42], [7.802, 9.881, 21.49], [2.618, 7.109, 18.071], [4.301, 9.88, 21.493], [5.158, 2.62, 13.829], [2.55, 9.926, 23.451], [2.552, 0.795, 21.977], [0.803, 7.159, 21.687], [9.553, 0.796, 21.975], [6.053, 2.235, 23.501], [6.052, 4.676, 23.453], [0.772, 3.05, 17.619], [7.816, 8.234, 17.794], [7.803, 3.38, 23.077], [4.303, 1.908, 21.688], [4.346, 5.818, 17.933], [4.303, 7.157, 21.69], [7.801, 4.631, 21.493], [2.55, 4.675, 23.453], [7.791, 4.356, 19.345], [9.553, 6.045, 21.978], [7.774, 9.602, 19.389], [1.658, 1.764, 13.582], [9.536, 0.49, 19.825], [2.405, 1.659, 18.009], [4.356, 4.501, 19.421], [9.552, 4.674, 23.45], [2.496, 0.548, 19.828], [0.821, 4.382, 19.333], [6.053, 9.926, 23.45], [9.544, 7.109, 18.169], [6.206, 3.596, 15.229], [4.303, 3.38, 23.078], [5.455, 1.28, 12.137], [6.051, 0.529, 19.807], [5.243, 8.434, 12.122], [4.218, 0.705, 17.958], [9.791, 5.895, 13.73], [5.319, 9.845, 10.347], [2.955, 7.062, 15.925], [0.771, 7.695, 14.314], [9.505, 1.681, 17.949], [1.382, 4.755, 15.004], [9.59, 3.301, 13.89], [9.575, 3.293, 19.552], [7.815, 7.025, 14.697], [9.694, 6.923, 16.006], [0.866, 0.376, 17.88], [4.366, 10.28, 13.14], [7.784, 3.025, 17.725], [10.143, 4.73, 15.902], [2.964, 3.434, 14.097], [7.685, 4.944, 15.129], [2.526, 1.4, 15.929], [4.14, 9.822, 15.428]]}, "notes_on_the_results": {"known_limit": "Where our DFT code holds a lanthanide's 4f shell in the core, it uses pslibrary's PAW files with an added f projector. That projector was set by agreement with VASP, so a repeat in VASP isn't wholly independent. "}, "run_times": ["melt and quench of 2 cells with the learned potential PET-MAD, 64 runs (166 atoms): 2,069 to 6,482 s each on 4 vCPUs (AMD EPYC, Intel Xeon).", "r²SCAN relaxation in our DFT code, 128 runs (166 atoms): 449 to 12,205 s each on 16 vCPUs (AMD EPYC, Intel Xeon).", "HSE06 single point in our DFT code, 3 runs (166 atoms): 586 to 864 s each on 16 vCPUs (AMD EPYC, Intel Xeon)."]}